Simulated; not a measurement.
{"formula": "KTlSiSeS2", "space_group": "C2/m", "property": "effective masses", "method": {"name": "r²SCAN+rVV10 without spin–orbit coupling or phonons, as the bare bands' conductivity masses, averaged over each edge's carriers at 300 K", "program": "The DFT code and BoltzTraP2 26.3.1", "known_error": "In our tests against HSE06 with spin–orbit coupling, r²SCAN's mean masses were 8% off for the electrons of 12 semiconductors and 13% off for the holes of nine, which were mostly too light."}, "notes": ["A carrier's mass is the harmonic mean over directions.", "The distance to the next band is the least at one k-point, among the states within 0.1 eV of the edge.", "Spin–orbit coupling on its heavy atoms can change the masses markedly.", "Coordinates of k are in the reciprocal axes of the conventional cell.", "The remaining notes are on the crystal's structure and ground state.", "The gap in r²SCAN+rVV10 is typically 20 to 30% too narrow, by our tests."], "structure": {"cell": {"a": 12.746, "b": 6.669, "c": 9.316, "beta": 123.71}, "sites": [["K", "4i", 0.2135, 0, 0.8329], ["Tl", "4i", 0.4012, 0, 0.6057], ["Si", "4i", 0.1119, 0, 0.177], ["Se", "4i", 0.1022, 0, 0.4087], ["S", "4g", 0, 0.2431, 0], ["S", "4i", 0.2931, 0, 0.2275]], "relaxed_in": "r²SCAN+rVV10", "starting_structure": "a calculated one from the Open Quantum Materials Database"}, "values": {"electron_mass_mₑ": 1.1, "electron_masses_by_direction_mₑ": {"along b": 0.73, "at 15° from c": 0.94, "at 15° from the normal to the bc plane": 3.4}, "electron_density_of_states_mass_mₑ": 1.8, "effective_density_of_conduction_states_at_300_K_per_cm3": 6.3e+19, "conduction_bottom_at": "zone-boundary point k = (0, 0, 0.5)", "distance_to_the_next_conduction_band_eV": 0.86, "hole_mass_mₑ": 0.81, "hole_masses_by_direction_mₑ": {"along b": 0.29, "at 5° from the normal to the bc plane": 6.5, "at 5° from c": 12}, "hole_density_of_states_mass_mₑ": 4.1, "effective_density_of_valence_states_at_300_K_per_cm3": 2.1e+20, "valence_top_at": "near k = (0.51, 0.47, −0.15)", "distance_to_the_next_valence_band_eV": 0.05}, "ground_state": {"method": "r²SCAN+rVV10", "program": "dft", "energy_above_hull_meV_per_atom": 9, "magnetic_order": "none"}, "run_times": {"this_property": ["r²SCAN+rVV10 single point with band energies, 6 runs (12 atoms, 36 k-points): from 9 s (bands at 99 k-points) to 37 s (bands at 320 k-points) on 16 vCPUs (Intel Xeon), summing to 1.7 min.", "r²SCAN+rVV10 single point with band energies (12 atoms, 36 k-points, bands at 1 k-point): 6 s on 4 vCPUs (AMD EPYC).", "BoltzTraP2, band interpolation and Boltzmann transport (12 atoms, 3 bands, 655 irreducible k-points): 30 s on 4 vCPUs (AMD EPYC).", "Together these used 29 vCPU-minutes."]}}